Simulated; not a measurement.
{"formula": "SbI3", "space_group": "R-3", "property": "relaxed structure and ground state", "method": {"name": "BEEF-vdW", "program": "VASP 6.6.1", "in_general": "The crystal is relaxed with density functional theory in VASP, a plane-wave PAW code, using BEEF-vdW, a nonlocal van der Waals functional that was trained on molecules, solids and surfaces, with spin. DFT starts from a learned potential's guess (PET-MAD or PET-OMat) where that lies near the starting structure, and from the starting structure too where the guess goes far. A few collinear magnetic orders are tried wherever a moment survives, and the relaxation keeps the starting symmetry unless such an order lowers it. All this is at 0 K, for perfectly ordered crystals, without zero-point energy, spin–orbit coupling or a Hubbard U. VASP gives the energies, forces and stresses, and our own optimiser moves the atoms and the cell, with the stress corrected for the finite cutoff.", "caveats": ["Spin–orbit coupling, which is left out, may narrow this gap. In our tests on 207 iodides, pooled over methods from PBE and r²SCAN to hybrids and G₀W₀, it took 0.2 eV off the gap in the median, and up to 0.5."]}, "values": {"volume_Å3_per_atom": 48.88, "density_g_per_cm3": 4.27, "formation_energy_eV_per_atom": -0.365, "band_gap_eV": 2.23, "least_direct_gap_eV": 2.24, "magnetic_order": "none"}, "structure": {"cell": {"a": 7.779, "c": 22.387}, "sites": [["Sb", "6c", 0, 0, 0.1785], ["I", "18f", 0.0199, 0.3468, 0.9151]], "relaxed_in": "BEEF-vdW", "starting_structure": "a measured one from the Crystallography Open Database", "before_relaxation": {"space_group": "R-3", "cell": {"a": 7.48, "c": 20.9}, "sites": [["Sb", "6c", 0, 0, 0.182], ["I", "18f", 0.002, 0.3415, 0.9195]]}}, "measured": ["Measured at an unlisted temperature: a = 7.480 Å and c = 20.900 Å (Zeitschrift für Kristallographie 123, 67, 1966; COD 8104286). The relaxed volume is 15.8% larger. In the measured cell, the relaxed fractional coordinates put every atom within 0.15 Å of its measured place."], "notes_on_the_results": {"notes": ["Relaxed SbI₃: space group R-3, 8 atoms in the primitive cell, 48.88 Å³ per atom, 4.27 g/cm³", "Neighbours: Sb has 6 I (3 at 2.92 and 3 at 3.36 Å). I has 2 Sb at 2.92 and 3.36 Å (92° apart).", "The strongest bonds, judged by their lengths, form separate SbI₃ groups, and the shortest contact between those is Sb–I at 3.36 Å.", "DFT ends in this structure both from the starting structure and from a learned potential's guess.", "Formation energy: −0.365 eV per atom, from rhombohedral Sb (space group R-3m) and solid I₂ (space group Cmce).", "Magnetism: no moments survive from a start with parallel spins.", "Band gap (BEEF-vdW): 2.23 eV, indirect, from a point near k = (0.04, 0.15, 1.33) to a point near k = (0, 0, 1). At their nearest, the two edges' k-points lie 0.18 Å⁻¹ apart. The least direct gap is 2.24 eV, at the zone-boundary point k = (0, 0, 1.5). Spin–orbit coupling, which is left out, may narrow this gap. In our tests on 207 iodides, pooled over methods from PBE and r²SCAN to hybrids and G₀W₀, it took 0.2 eV off the gap in the median, and up to 0.5. Here k is in the reciprocal axes of the conventional cell."]}, "run_times": {"this_calculation": ["VASP, BEEF-vdW single point, 2 runs (8 atoms, 16 k-points, spin-polarised, light settings): 24 to 31 s each on 16 vCPUs (AMD EPYC).", "The learned potential PET-OMat, finite-difference Hessian to precondition DFT's relaxation, 4 runs (8 atoms): 13 s each on 4 vCPUs (AMD EPYC), summing to 52 s.", "VASP, BEEF-vdW relaxation, 4 runs (8 atoms): from 93 s (16 k-points, 6 steps) to 4.0 min (4×4×4 k-mesh, 3 steps) on 16 vCPUs, summing to 10 min.", "VASP, BEEF-vdW single point with band energies (8 atoms, 25 k-points, bands at 87 k-points): 3.3 min on 16 vCPUs (AMD EPYC).", "Together these used 3.9 vCPU-hours."]}}